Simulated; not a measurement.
{"formula": "BaMgAl2Sn", "space_group": "Imm2", "property": "relaxed structure and formation energy", "method": {"name": "r²SCAN", "program": "dft", "known_error": "On alloys and other crystals with few anions or none in our tests, it missed measured formation enthalpies by 0.05 eV per atom and volumes by 1.5% on average. Its competing phases and elements may have used any of our builds. Put on one zero, their energies agreed within 0.13 meV per atom in nine of ten, but about one magnetic run in fifty ended in another state."}, "notes": ["A learned potential took the relaxation's first steps, and DFT finished it. No distortion of lower symmetry was looked for, except any that an order of spins or orbitals brings, so the crystal may be unstable against one.", "The values with spin–orbit coupling rest on a further run, with no atom moved. All the others leave it out.", "The hull is built from a list of measured and predicted phases of these elements, in the same method. Most of those were relaxed by a learned potential and then loosely by DFT, which in a few left the potential's cell as it was.", "The states at the Fermi level are averaged over about 0.1 eV.", "A label such as Al1 counts that element's sites, in the structure's order.", "The formation energy is relative to bcc Ba, hcp Mg, fcc Al and grey Sn.", "Our list of phases has no other structure of this formula, so none was compared.", "r²SCAN puts grey tin, the reference for Sn, about 0.1 eV per atom too far below white tin, the metal (against the real difference in Mehl et al., arXiv:2010.07168). So a metal's formation energy can be about 0.1 eV too high for each Sn atom, as our fit to measured intermetallics also finds, with a wide scatter. That changes its energy above the hull only where elemental Sn is a competing phase."], "structure": {"cell": {"a": 4.738, "b": 4.778, "c": 11.722}, "sites": [["Ba", "2a", 0, 0, 0], ["Mg", "2b", 0, 0.5, 0.2535], ["Al", "2a", 0, 0, 0.3776], ["Al", "2b", 0, 0.5, 0.7579], ["Sn", "2a", 0, 0, 0.6136]], "relaxed_in": "r²SCAN", "before_relaxation": {"source": "a calculated one from the Alexandria database", "space_group": "Imm2", "cell": {"a": 4.751, "b": 4.796, "c": 11.775}, "sites": [["Ba", "2a", 0, 0, 0], ["Mg", "2b", 0, 0.5, 0.2552], ["Al", "2a", 0, 0, 0.3778], ["Al", "2b", 0, 0.5, 0.7585], ["Sn", "2a", 0, 0, 0.6143]]}}, "values": {"formation_energy_eV_per_atom": -0.36, "energy_above_hull_meV_per_atom": 69, "cohesive_energy_eV_per_atom": 3.2, "band_gap_eV": 0.0, "states_at_fermi_level_per_eV_per_atom": 0.25, "unenhanced_sommerfeld_coefficient_mJ_per_K2_per_mol_of_atoms": 0.6, "density_g_per_cm3": 4.18, "volume_Å3_per_atom": 26.54, "magnetic_order": "none", "formation_energy_with_spin_orbit_eV_per_atom": -0.361, "band_gap_with_spin_orbit_eV": 0.0, "states_at_fermi_level_with_spin_orbit_per_eV_per_atom": 0.24, "dimensions_of_bonding": 3, "is_polar": true, "nearest_neighbours_Å": {"Al–Al": 2.75, "Al–Sn": 2.77, "Mg–Al": 2.8, "Ba–Sn": 3.62}, "neighbours": {"Ba": "4 Sn at 3.62 Å, 8 Al (4 at 3.66, 2 at 3.71 and 2 at 3.84 Å) and 4 Mg (2 at 3.74 and 2 at 3.81 Å)", "Mg": "6 Al (2 at 2.80 and 4 at 3.36 Å), 2 Sn at 2.88 Å and 4 Ba (2 at 3.74 and 2 at 3.81 Å) [distorted cuboctahedron]", "Al1": "2 Al at 2.75 Å, 1 Sn at 2.77 Å, 2 Mg at 2.80 Å and 4 Ba at 3.66 Å", "Al2": "2 Al at 2.75 Å, 2 Sn at 2.93 Å, 4 Mg at 3.36 Å and 4 Ba (2 at 3.71 and 2 at 3.84 Å) [distorted cuboctahedron]", "Sn": "3 Al (1 at 2.77 and 2 at 2.93 Å), 2 Mg at 2.88 Å and 4 Ba at 3.62 Å"}, "lowest_mixture_of_other_formulas": [{"formula": "BaAl4", "space_group": "I4/mmm", "share_of_atoms": 0.5, "formation_energy_eV_per_atom": -0.28, "structure_is_from": "the Materials Project"}, {"formula": "BaMg2Sn2", "space_group": "P4/nmm", "share_of_atoms": 0.5, "formation_energy_eV_per_atom": -0.578, "structure_is_from": "the Materials Project"}], "energy_above_that_mixture_meV_per_atom": 69}, "notes_on_the_results": {"notes": ["No moments survive from a start with parallel spins.", "It has no gap, as the valence and conduction bands overlap, by at least 0.48 eV.", "With spin–orbit coupling it has no gap, as the valence and conduction bands overlap by at least 0.46 eV. Without it there is none, as they overlap by at least 0.48 eV. The two overlaps come from different k-points, so a change in them needn't all be the coupling's."]}, "run_times": {"relaxation_and_ground_state": ["The learned potential PET-MAD, first guess at the structure, which DFT may not use (5 atoms): 16 s on 4 vCPUs (AMD EPYC).", "r²SCAN single point, 4 runs (5 atoms): from 5 s (243 k-points, light settings) to 13 s (864 k-points) on 4 vCPUs (AMD EPYC), summing to 31 s.", "r²SCAN relaxation (5 atoms, 288 k-points, 5 steps): 11 s on 4 vCPUs (AMD EPYC).", "r²SCAN single point with band energies, 3 runs (5 atoms, 320 k-points): from 7 s (bands at 42 k-points) to 17 s (bands at 258 k-points) on 4 vCPUs (AMD EPYC), summing to 36 s.", "r²SCAN single point with band energies (5 atoms, 320 k-points, bands at 960 k-points): 13 s on 16 vCPUs (AMD EPYC).", "r²SCAN single point with density of states (5 atoms, 147 k-points, 1,176-point k-mesh for the density of states): 8 s on 4 vCPUs (AMD EPYC).", "r²SCAN+SOC single point with density of states (5 atoms, 147 k-points, 1,176-point k-mesh for the density of states): 16 s on 16 vCPUs (AMD EPYC).", "r²SCAN+SOC single point with band energies (5 atoms, 147 k-points, bands at 13 k-points): 14 s on 4 vCPUs (AMD EPYC).", "Together these used 15 vCPU-minutes."]}}